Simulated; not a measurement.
{"formula": "Y3RhGa3Si2", "space_group": "P-62m", "property": "optical response and colour of a metal", "method": {"name": "r²SCAN", "program": "dft", "known_error": "In our tests on 21 metals, its reflectance near 633 nm missed the measured one by 4 percentage points in the median, but by 19 to 28 in copper, TiN and AuAl₂, and in an earlier test by 38 in VN."}, "notes": ["The spectrum is that of independent particles, without local fields or spin–orbit coupling. The free electrons' damping isn't calculated, but taken as 0.1 eV. The transitions between bands are smeared by 0.1 eV, and their lifetimes, which would smooth peaks and dips, are left out.", "A reflectance is a flat surface's at normal incidence, and the colour is that of its mirror reflection in daylight. They and ε are means over polarisations. The film is free-standing and has that mean ε, and the sunlight is AM1.5G. The sphere is far smaller than the wavelength, and a value for a range is a mean over photon energy. The dip is the lowest clear local minimum from 390 to 750 nm, and its place is only rough.", "The lowest plasmon is taken as the first energy at which ε₁ rises through zero with an ε₂ under 2, or under 5 if that zero is sharp. The strongest peak of energy loss can lie far higher. Over 8 eV ε₁ often grazes zero, so the plasmon can be many eV wide, and another zero could have counted. Its energy hasn't been tested against measurement."], "structure": {"cell": {"a": 6.867, "c": 4.202}, "sites": [["Y", "3f", 0.4132, 0, 0], ["Rh", "1a", 0, 0, 0], ["Ga", "3g", 0.7633, 0, 0.5], ["Si", "2d", "1/3", "2/3", 0.5]], "relaxed_in": "r²SCAN", "starting_structure": "a calculated one from the Alexandria database"}, "values": {"unscreened_plasma_energy_of_free_electrons_eV": 2.91, "least_unscreened_plasma_energy_over_polarisations_eV": 2.75, "polarisation_of_plasmon_and_onset": "along c", "lowest_plasmon_eV": 15.1, "interband_onset_eV": null, "reflectance_percent": {"450 nm": 53, "550 nm": 47, "633 nm": 51, "650 nm": 53}, "permittivity_at_633_nm": {"ε1": 9.5, "ε2": 22}, "dip_in_reflectance": {"wavelength_nm": 540, "reflectance_percent": 47}, "interband_ε2": {"0.5 eV": 18, "0.75 eV": 13, "1 eV": 12, "1.25 eV": 19, "1.5 eV": 21, "2 eV": 21, "3 eV": 21, "5 eV": 9.2}, "colour_CIELAB": {"L*": 76, "a*": 4, "b*": -4, "C*": 6}, "sunlight_absorbed_by_an_opaque_piece_percent": 50, "daylight_through_a_10_nm_film_percent": 22, "width_of_hyperbolic_range_eV": 0.0, "absorption_of_a_small_sphere_in_water_um2_per_um3": {"400 to 700 nm": 9.9, "700 to 1350 nm": 3.1}, "mean_interband_ε2_from_800_to_2500_nm": 16}, "ground_state": {"method": "r²SCAN", "program": "dft", "energy_above_hull_meV_per_atom": 66, "magnetic_order": "none"}, "notes_on_the_results": {"notes": ["The free electrons' plasma energy is 2.91 eV (2.8 across c and 3.2 along c). The plasmon is given for light polarised along c, where the crystal conducts best. That polarisation's ε₁ first rises through zero at 0.69 eV, but with an ε₂ of 9.5 that is too damped to count as a plasmon. The lowest zero that is sharp, or has little loss, is the plasmon at 15.10 eV.", "Up to 8 eV, the mean ε₂ of the transitions between bands has local peaks of 25 at 1.7 eV and 25 at 2.8 eV. For light polarised along c, the ε₂ of the transitions between bands is already over 1 at 0.3 eV, the lowest energy that is looked at, so no onset is given. A clear window, in which it stays under 1 just above the plasmon, is looked for only where the plasmon lies under 5 eV.", "The absorption of a small sphere of it in water has no strong, clear peak between 0.5 and 5 eV, but rises to 53 μm² per μm³ by 5 eV. The sphere's plasmon needs ε₁ near −3.5 and a small ε₂.", "From 3.31 eV to 3.73 eV, ε₁ is negative for one polarisation and positive for another, and that is the widest of several such stretches. But to count as hyperbolic it has to be larger in size than ε₂ in both, and no such range is 0.05 eV wide. Within that stretch it comes nearest at 3.61 eV, where ε is −2.0 + 19i across c and 1.6 + 16i along c."]}, "run_times": {"this_property": ["r²SCAN single point with independent-particle optics (9 atoms, 490 k-points, 121 bands, k·p interpolation between the k-points): 70 s on 4 vCPUs (AMD EPYC)."]}}